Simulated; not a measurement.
{"title": "On bare β-Ga₂O₃(010), one Ga atom takes 1 acnac", "sort": "removal by an acid", "process": "A model of a step in thermal atomic layer etching. Materials and reagents are varied systematically, so this pair needn't be a known or workable etch.", "surface": "bare β-Ga₂O₃(010). The reacting atom is one of the top Ga atoms, chosen for its low coordination. It starts with 3 O as neighbours.", "notation": "Each energy is that of its equation's right side less the left, so it's negative where energy is released. What isn't in square brackets is a gas. acnac is 4-iminopent-2-en-2-olate.", "series": [{"series": "On oxides, a metal atom takes 1 acnac", "what_changes": "the surface", "here": "bare β-Ga₂O₃(010)"}, {"series": "On bare β-Ga₂O₃(010), one Ga atom takes 1 of an anionic ligand", "what_changes": "the ligand", "here": "acnac"}, {"series": "On bare β-Ga₂O₃(010), one Ga atom takes one acnac after another", "what_changes": "their number", "here": 1}], "method": {"slab": "The slab was cut from the bulk crystal, with 6 planes, of which the lowest 2 are held. Its back is bare and relaxed. For this record DFT relaxed all but the 40 held atoms of the slab's 120 (Ga₄₈O₇₂), in a periodic cell of 11.59 by 12.21 Å at 104° (1.37 nm²) that is 27.5 Å high.", "dft": "Plane-wave PAW DFT in our DFT code, with a cutoff of 570 eV (around which the plane waves fade out), the Γ point alone, Gaussian smearing of 0.02 eV and a dipole correction. Each gas is one molecule in a box, at the same cutoff. Structures were converged on r²SCAN+rVV10's own forces, to 0.03 eV/Å unless a doubt says otherwise, by our optimiser, in which a learned potential only chooses the next point. Each energy is then a single point with a search for lower electronic states, magnetic ones included. The values in HSE06-D3(BJ), rev-vdW-DF2, RPBE and ωB97M-V are such single points on r²SCAN+rVV10's structures, and not those methods' own minima or saddles. RPBE has no dispersion term, so can put a state that dispersion binds, as it does a large adsorbed molecule, far too high.", "search": "Each changed surface was searched with the potential PET-MAD-S 1.6, learned from r²SCAN without spin, with D3(BJ) added, in 432 relaxations from random starts, short hot dynamics, ligands placed anew, hops of anions and hops of protons. Only forms in which every ligand is whole and bonded to the reacting atom, and no other metal atom has moved by over 1.6 Å, were counted. Those counts include a deeper search, from new starts and with more moves of anions, for the surface with 1 acnac on its Ga atom and 1 H on its O atoms. More starts were then made from these states' forms and their relatives' (with other ligands, or more or fewer, on this slab or a like one), and most were first relaxed and ranked with a second learned potential. Such a start led DFT to the given form of [the surface with 1 acnac on its Ga atom and 1 H on its O atoms]. This record's counts and times leave out that ranking, and the starts that weren't kept. Molecules' shapes and spins were searched with the learned potential OrbMol-v2. DFT relaxed the lowest one or few of each, and its own lowest is given. A lower form may exist."}, "known_errors": ["This sort missed our check against whether acetylacetone etches oxide powders continuously, a little or not at all, which tests only an order. Over 9 cases, the energy of an atom's whole removal from one flat face in r²SCAN+rVV10 put 7 of 20 like pairs (35%) in the measured order, where the mark was 75% and chance gives 50%. So these energies alone don't tell which oxides an acid etches. No other acid was tested. Split afterwards, 4 of 6 pairs of one valence were right, but only 3 of the other 14. The likely reason is that these energies lack the entropy of the gas that is used up, and so favour a metal that takes more ligands.", "A search with twice the effort and another seed led DFT to a form of one of the changed surfaces over 0.1 eV lower in 11 of 46 repeated cases (by up to 1.33 eV). Those repeats were made without any deeper search. On halides, slabs with 1.5 to 2.1 times the atoms changed 12 cases' energies by 0.076 eV on average (2.1% of their mean size), and by at most 0.22. VASP, on the same structures and where it found the same total moments, changed 26 cases' energies by 0.035 eV on average (1.3% of their mean size), and by at most 0.18. A finer k-mesh changed 24 cases' energies by 0.007 eV on average (0.2% of their mean size), and by at most 0.08.", "With two or more ligands on the atom, one search alone can miss a far lower form. ", "Molecules and crystals passed our check of the changes between like cases, against measured or tabulated enthalpies, which include the vibrations that these energies lack. r²SCAN+rVV10's mean errors, with their shares of the enthalpies' mean size, were 0.17 eV (5%) for 19 sublimations of halides, 0.10 eV (9%) for 13 gaseous dimers and adducts, 0.31 eV (33%) for 9 gas reactions that each exchange two to four F for Cl (half of it from InF₃ alone) and 0.33 eV (35%) for 4 reactions that form gaseous acetylacetonates. In the first two groups its values mostly lie above the enthalpies. On r²SCAN+rVV10's structures the four shares were 4, 8, 50 and 52% in HSE06-D3(BJ); 11, 10, 39 and 46% in rev-vdW-DF2; 43, 42, 41 and 53% in RPBE; 4, 5, 35 and 24% in ωB97M-V.", "Energies are electronic ones, extrapolated to no smearing, with no zero-point, thermal or entropy terms and no spin–orbit coupling. They hold for this slab and coverage, and the slab's size wasn't varied for this case.", "These are differences between minima. No barrier was calculated, nor any decomposition of the ligands, and each gas is the one written molecule, though some would condense or form larger ones."], "values": [{"quantity": "energy to take up the last ligand from its acid", "definition": "[the starting surface] + Hacnac → [the surface with 1 acnac on its Ga atom and 1 H on its O atoms]", "eV": {"r²SCAN+rVV10": -4.05, "HSE06-D3(BJ)": -4.1, "rev-vdW-DF2": -3.55, "RPBE": -2.36, "ωB97M-V": -4.21}, "agreement": "The 4 methods with dispersion agree on the sign, and span 0.66 eV, or 16% of r²SCAN+rVV10's value. RPBE, without dispersion, has the same sign as r²SCAN+rVV10."}], "notes": ["With 1 acnac, 1 of the surface's own O has changed site. That state's energy includes this, on which the methods can differ much."], "states": {"about": "All of these are r²SCAN+rVV10's, unless a key names another method. An atom's number is its place in the cell, and a bonded neighbour is any atom within about 1.3 times the sum of the covalent radii. A slab's gap and edges are those of the whole thin slab at its k-points, surface states and underside included, so they aren't the material's own. The dipole is the whole cell's, and is positive where its positive end is on top. Numbers differ from state to state. Positions are those of the reacting atom, its ligands and their bonded neighbours, or of the atoms around a vacancy, with the vacuum along +z.", "each": [{"state": "the starting surface", "formula": "Ga₄₈O₇₂", "bonded_neighbours_Å": {"Ga104": "O111 1.73, O116 1.79, O98 1.83"}, "bonds_that_tie_it_to_the_surface_Å": {"Ga104": [1.73, 1.79, 1.83]}, "bader_charges_e": {"Ga104": 1.85}, "gap_eV": {"r²SCAN+rVV10": 1.92, "HSE06-D3(BJ)": 3.11}, "band_edges_from_the_vacuum_eV": {"r²SCAN+rVV10": {"highest_filled": -6.41, "lowest_empty": -4.48}, "HSE06-D3(BJ)": {"highest_filled": -7.19, "lowest_empty": -4.08}}, "dipole_e_Å": 0.0, "positions_Å": "O98 4.44 11.78 12.22; Ga104 4.29 10.41 13.43; O111 2.68 9.92 13.80; O116 5.84 9.57 13.76"}, {"state": "the surface with 1 acnac on its Ga atom and 1 H on its O atoms", "formula": "Ga₄₈C₅H₉NO₇₃", "other_starts_relaxed_by_dft_lie_higher_by_eV": [0.11, 0.14, 0.14, 0.72, 0.81, 0.83, 0.84], "bonded_neighbours_Å": {"Ga104": "O111 1.77, O98 1.83, O110 1.87, O122 2.00", "H121": "O116 0.97"}, "bonds_that_tie_it_to_the_surface_Å": {"Ga104": [1.77, 1.83, 1.87]}, "ligands'_bonds_to_metal_atoms_Å": ["acnac: O122–Ga102 2.10, O122–Ga104 2.00, N128–Ga108 1.90"], "rise_from_its_starting_place_Å": 0.37, "bader_charges_e": {"Ga104": 1.9, "O122": -1.26, "N128": -1.37, "sum over the ligands": -0.51}, "gap_eV": {"r²SCAN+rVV10": 1.92, "HSE06-D3(BJ)": 3.11}, "band_edges_from_the_vacuum_eV": {"r²SCAN+rVV10": {"highest_filled": -5.07, "lowest_empty": -3.15}, "HSE06-D3(BJ)": {"highest_filled": -5.85, "lowest_empty": -2.75}}, "dipole_e_Å": 1.02, "positions_Å": "O98 4.50 11.95 12.13; Ga102 6.95 12.91 13.63; Ga104 3.84 11.63 13.80; Ga108 5.76 7.52 13.48; O110 2.95 13.27 13.92; O111 2.94 10.11 13.88; O116 0.12 11.78 14.88; H121 0.67 11.00 15.10; O122 5.64 11.65 14.67; C123 5.84 11.52 16.01; C124 5.98 12.81 16.74; C125 6.03 10.31 16.59; C126 6.17 9.08 15.84; C127 7.32 8.20 16.14; N128 5.38 8.78 14.86; H129 5.13 13.45 16.52; H130 6.88 13.34 16.40; H131 6.07 12.65 17.82; H132 6.33 10.30 17.62; H133 7.53 8.18 17.21; H134 8.19 8.64 15.63; H135 7.18 7.18 15.76; H136 4.53 9.34 14.69"}, {"state": "Hacnac", "formula": "C₅H₉NO", "bonded_neighbours_Å": {"H1": "N8 1.02"}, "bader_charges_e": {"H1": 0.51, "O2": -1.21, "N8": -1.28}}]}, "run_times": ["r²SCAN+rVV10 relaxation in our DFT code, with the learned potential PET-MAD choosing the steps, 9 runs (120 to 136 atoms): 53 to 143 s each on 16 vCPUs (AMD EPYC, AMD EPYC 9755, Intel Xeon).", "r²SCAN+rVV10 single point in our DFT code, with a search for lower electronic states, 9 runs (120 to 136 atoms): 66 to 276 s each on 16 vCPUs (AMD EPYC, AMD EPYC 9755, Intel Xeon, Intel Xeon 6975P-C).", "search for low forms with the learned potential PET-MAD and D3(BJ), 4 runs (122 to 136 atoms): 1,364 to 3,642 s each on 16 vCPUs (AMD EPYC, Intel Xeon).", "search for low forms with the learned potential PET-MAD and D3(BJ) (120 atoms): 2,287 s on 32 vCPUs (AMD EPYC).", "rev-vdW-DF2 single point in our DFT code, with a search for lower electronic states, 2 runs (120 to 136 atoms): 42 to 123 s each on 16 vCPUs (AMD EPYC, AMD EPYC 9755).", "RPBE single point in our DFT code, with a search for lower electronic states, 2 runs (120 to 136 atoms): 30 to 65 s each on 16 vCPUs (AMD EPYC, AMD EPYC 9755).", "HSE06-D3(BJ) single point in our DFT code, with a search for lower electronic states (120 atoms): 12 s on one H200.", "ωB97M-V single point in our DFT code, with a search for lower electronic states (120 atoms): 27 s on one H200.", "HSE06-D3(BJ) single point in our DFT code, with a search for lower electronic states (136 atoms): 18 s on one H100.", "ωB97M-V single point in our DFT code, with a search for lower electronic states (136 atoms): 37 s on one H100.", "search for a molecule's low forms with the learned potential OrbMol-v2 (16 atoms): 68 s on 8 vCPUs (Intel Xeon).", "r²SCAN+rVV10 relaxation of a molecule in our DFT code, with the learned potential OrbMol-v2 choosing the steps (16 atoms): 30 s on 16 vCPUs (AMD EPYC).", "r²SCAN+rVV10 single point of a molecule in our DFT code, with a search for lower electronic states (16 atoms): 53 s on 8 vCPUs (AMD EPYC).", "rev-vdW-DF2 single point of a molecule in our DFT code, with a search for lower electronic states (16 atoms): 33 s on 8 vCPUs (AMD EPYC).", "RPBE single point of a molecule in our DFT code, with a search for lower electronic states (16 atoms): 18 s on 8 vCPUs (AMD EPYC).", "HSE06-D3(BJ) single point of a molecule in our DFT code, with a search for lower electronic states (16 atoms): 19 s on one H200.", "ωB97M-V single point of a molecule in our DFT code, with a search for lower electronic states (16 atoms): 20 s on one H200."]}